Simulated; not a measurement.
{"subject": "Diffusion of one Ru adatom on two layers of pseudomorphic Rh on Ir(111)", "series": ["Adatoms on two layers of pseudomorphic Rh on Ir(111), in which the adatom changes", "Ru adatoms on Ir(111), with a pseudomorphic cap beneath them, in which the cap changes"], "substrate": "The cell has Ir₄₈Rh₃₂ and one adatom, in 10.83 × 10.83 Å at 60°, and is 24.4 Å high. It was cut from the fcc crystal (a = 3.830 Å in PBEsol), with close-packed rows along x, and its lowest 32 atoms are held. The added element's arrangement is a chosen model, begun on the sites that continue the metal's own stacking, and wasn't compared with others, such as mixed, clustered or misfitted ones. The clean slab was relaxed in each semilocal method, also from one random shake, which found nothing lower by over 0.02 eV. No other reconstruction was tried, whatever the real face does.", "method": {"PBEsol": "Plane-wave PAW in the DFT code, with a cutoff of 420 eV (the middle of a smooth one), 3 × 3 k-points centred on Γ, Gaussian smearing of 0.15 eV extrapolated to zero, and a dipole correction. Spin is collinear, with a free moment. Each site and saddle is converged to 0.03 eV/Å on DFT's own forces, and each saddle's DFT curvature along its path is negative or nearly zero, unless a doubt says otherwise. Forces had an SCF tolerance of 1e-6 eV an atom, which is looser than the default. Each energy had the default, and the program's search for lower electronic states. In a magnetic slab that search keeps the order of the slab's moments.", "r²SCAN+rVV10": "Converged in the same way at its own lattice constant (+0.1%), with a cutoff of 570 eV. Its points began at PBEsol's, and it had no search of its own for other sites or paths.", "RPBE": "Converged in the same way at its own lattice constant (+1.5%), with a cutoff of 420 eV. Its points began at PBEsol's, and it had no search of its own for other sites or paths.", "search": "The learned potential PET-MAD-S v1.6.0, corrected to this case's 12 PBEsol points, proposed the structures. From 6 unlike places it found 2 sites and traced 2 paths between sites, and 4 exchanges with one surface atom, of which DFT followed the lowest if it came within about 0.6 eV of the hops. Every energy here is DFT's, but which sites a saddle joins, and the stability of each point in other directions, rest on that corrected potential. An exchange that DFT didn't follow can still end far below the adatom's lowest site.", "left_out": "The energies have no zero-point or thermal part, and no spin–orbit coupling. The cell is neutral, and the surface has no defects but those named."}, "known_errors": ["No measurement on a strained, capped, alloyed or partly covered metal was compared. Against 87 measured barriers on flat faces, mostly of metals, r²SCAN+rVV10's median error is 26% (0.08 eV), more often too high than too low, which misses our mark of 20%. Between cases that share an adatom or a substrate and differ by over 0.1 eV, it has the right order in 169 of 186 pairs, with a mean error of 47% of the mean difference. The measurements have errors too, and those of different laboratories sometimes differ severalfold. On the 67 that all three have, the median errors are 25% in r²SCAN+rVV10, 26% in PBEsol and 19% in RPBE.", "Against 26 measured adsorption energies of metal atoms, nearly all on metals, r²SCAN+rVV10's median error is 26% (0.53 eV; always guessing the measured median gives 15%), and it binds too strongly in 21. That misses our mark of 10%.", "A harder search from other starts, begun on another potential, was made for 24 random cases of this sort. It changed none of 31 barriers by over 0.03 eV, and 2 more had a value in only one of the searches. Rearranged structures are only met by chance, and it met one over 0.1 eV below the usual search's lowest in 1 of those cases. In one its lowest site was 1.6 eV (20%) higher.", "In 15 random cases on flat metals, two more layers with a finer k-mesh and more vacuum changed barriers by a mean of 0.01 eV (2% of their mean size) and at most 0.03 eV, and adsorption energies by a mean of 0.04 eV (1% or less of their mean size) and at most 0.14 eV. In 1 case the larger cell gave no barrier. In one more the two cells' lowest sites were unlike structures, 2.8 eV apart.", "In 11 random cases on flat metals, a wider cell changed barriers by a mean of 0.01 eV (3% of their mean size) and at most 0.07 eV, and adsorption energies by a mean of 0.04 eV (1% of their mean size) and at most 0.11 eV. In one more the two cells' lowest sites were unlike structures, 1.1 eV apart."], "meanings": "An adsorption energy is from the clean slab and the free atom, and is negative where the atom binds. A barrier for hopping is the highest saddle on the lowest route that was found from the adatom's lowest site to a copy of it, less that site's energy. A structure counts as rearranged, and not as a site, if an atom of the slab has left its place, or if the adatom lies over 2 Å below where it would touch the slab from above (by covalent radii).", "doubts": ["Some of these results are doubtful; see the notes after them."], "energies_eV": {"barrier for hopping, in the easiest direction": {"PBEsol": 0.391, "r²SCAN+rVV10": 0.216, "RPBE": 0.263}, "adsorption energy": {"PBEsol": -5.703, "r²SCAN+rVV10": -4.831, "RPBE": -4.216}}, "agreement_between_methods": ["The barrier for hopping spans 0.175 eV among these 3 methods, or 60% of their mean size.", "The adsorption energy spans 1.487 eV among these 3 methods, or 30% of their mean size.", "They agree on the sign of each energy that more than one of them gives."], "rates_per_second": {"about": "At 25, 100, 250 and 400 °C, for crossing one copy of that saddle from the site that its barrier counts from, by transition-state theory with no tunnelling or recrossing. Every method takes PBEsol's prefactors, which treat the adatom alone, on a held slab, as a quantum harmonic oscillator. The prefactors haven't been checked against measurements, and an error of 0.1 eV in a barrier changes a rate 49-fold at 25 °C and 5.6-fold at 400 °C.", "hopping, in the easiest direction": {"prefactor": "4.4e12, 4.3e12, 4.3e12, 4.3e12 (from vibrations of 4.2, 4.2 and 6.1 THz at the site, and 4.4 and 5.7 THz across the saddle)", "PBEsol": "1.1e6, 2.3e7, 7.4e8, 5.1e9", "r²SCAN+rVV10": "9.8e8, 5.3e9, 3.6e10, 1.0e11", "RPBE": "1.6e8, 1.2e9, 1.3e10, 4.6e10", "fastest_over_slowest": "9.1e2, 2.3e2, 49, 20"}}, "routes_in_PBEsol": {"barrier for hopping, in the easiest direction": "Routes of this height span the whole plane. On the corrected potential one of them has 2 moves, of 1.6 and 1.6 Å, and advances by (-1.4, -2.3) Å."}, "sites_and_saddles_in_PBEsol": {"lowest site": {"place": "an hcp hollow (above an atom of the second layer)", "nearest_neighbours_A": "3 Rh at 2.33", "height_over_the_clean_slab's_outermost_atom_A": 1.58, "most_displaced_atom_of_the_slab": "Rh, by 0.20 Å", "adatom's_Bader_charge_e": 0.17, "adatom's_Hirshfeld_moment_muB": 0.0, "change_in_the_work_function_eV": -0.46, "atoms_around_the_adatom_A": "Ru 0.00 0.00 0.00; Rh 1.52 0.88 -1.52; Rh 0.00 -1.76 -1.52; Rh -1.52 0.88 -1.52; Rh 0.00 3.14 -1.57; Rh -2.72 -1.57 -1.57; Rh 2.72 -1.57 -1.57; Rh 0.00 0.00 -3.66"}, "saddle of the hop": {"energy_over_the_lowest_site_eV": 0.391, "place": "a bridge", "nearest_neighbours_A": "2 Rh at 2.32, 1 Rh at 2.73", "height_over_the_clean_slab's_outermost_atom_A": 1.76, "most_displaced_atom_of_the_slab": "Rh, by 0.18 Å", "adatom's_Bader_charge_e": 0.19, "adatom's_Hirshfeld_moment_muB": 1.7, "cell's_moment_muB": 2.46, "change_in_the_work_function_eV": -0.48, "adatom's_rough_share_of_the_motion_along_the_path": 0.88, "atoms_around_the_adatom_A": "Ru 0.00 0.00 0.00; Rh -0.66 1.39 -1.74; Rh 0.87 -1.26 -1.74; Rh -1.87 -1.08 -1.67; Rh 2.12 1.23 -1.70; Rh -3.30 1.26 -1.75; Rh -0.56 -3.49 -1.75; Rh 0.80 0.46 -3.88; Rh 0.80 3.62 -1.76; Rh 3.53 -1.11 -1.76"}, "other site 1": {"energy_over_the_lowest_site_eV": 0.2, "place": "an fcc hollow (above no atom of the second layer)", "nearest_neighbours_A": "3 Rh at 2.31", "height_over_the_clean_slab's_outermost_atom_A": 1.6, "most_displaced_atom_of_the_slab": "Rh, by 0.22 Å", "adatom's_Bader_charge_e": 0.17, "adatom's_Hirshfeld_moment_muB": 0.46, "cell's_moment_muB": 0.62, "change_in_the_work_function_eV": -0.42, "atoms_around_the_adatom_A": "Ru 0.00 0.00 0.00; Rh 0.00 1.76 -1.51; Rh -1.52 -0.88 -1.51; Rh 1.52 -0.88 -1.51; Rh 2.73 1.58 -1.58; Rh -2.74 1.58 -1.58; Rh 0.00 -3.16 -1.58; Rh -1.34 0.78 -3.70; Rh 1.34 0.78 -3.70; Rh 0.00 -1.55 -3.70"}}, "clean_surface": {"work_function_eV": {"PBEsol": 5.28, "r²SCAN+rVV10": 5.21, "RPBE": 4.96}, "top_layer's_d_band_centre_from_the_Fermi_level_eV": {"PBEsol": {"Rh": -1.76}}, "largest_Hirshfeld_moment_of_an_atom_muB": {"PBEsol": 0.0, "r²SCAN+rVV10": 0.42, "RPBE": 0.0}}, "free_atom": {"moment_muB": {"PBEsol": 4.0, "r²SCAN+rVV10": 4.0, "RPBE": 4.0}}, "notes_on_the_results": {"doubts": ["For the lowest site, saddle of the hop and clean slab, the program warned in r²SCAN+rVV10 that it couldn't confirm the electronic state as the lowest.", "The methods give the adatom unlike spins at its lowest site, with 0.0 μB in PBEsol, 2.3 μB in r²SCAN+rVV10 and 1.4 μB in RPBE.", "The clean slab is magnetic in r²SCAN+rVV10 (up to 0.42 μB on an atom), but not in PBEsol and RPBE. That magnetism may be an error of the functional, which its values then carry."]}, "run_times": ["r²SCAN+rVV10 relaxation of a bulk metal in the DFT code (1 atoms): 12 s on 8 vCPUs (AMD EPYC).", "r²SCAN+rVV10 relaxation of a clean slab (80 atoms): 1,689 s on 16 vCPUs (AMD EPYC).", "PBEsol relaxation of a bulk metal in the DFT code (1 atoms): 8 s on 8 vCPUs (AMD EPYC).", "PBEsol relaxation of a clean slab, 2 runs (80 atoms): 50 to 298 s each on 16 vCPUs (AMD EPYC).", "search for sites and paths on the learned potential PET-MAD-S v1.6.0 (81 atoms): 407 s on 8 vCPUs (Intel Xeon).", "PBEsol single points that steer the search in the DFT code, 2 runs (81 atoms): 324 to 552 s each on 16 vCPUs (Intel Xeon, Intel Xeon 6975P-C).", "search for sites and paths on the learned potential PET-MAD-S v1.6.0, corrected to the DFT points so far, 2 runs (81 atoms): 227 to 314 s each on 8 vCPUs (AMD EPYC, Intel Xeon).", "PBEsol points that settle a minimum, and its search for lower states, in the DFT code, 2 runs (81 atoms): 493 to 577 s each on 16 vCPUs (AMD EPYC, Intel Xeon).", "PBEsol points that settle a saddle, and its search for lower states, in the DFT code (81 atoms): 1,114 s on 16 vCPUs (AMD EPYC 9755).", "PBEsol single point of a clean slab, with the search for lower states, in the DFT code (80 atoms): 323 s on 16 vCPUs (AMD EPYC).", "PBEsol states of a free atom in the DFT code (1 atoms): 14 s on 8 vCPUs (AMD EPYC).", "PBEsol single points for the adatom's vibrations in the DFT code, 2 runs (81 atoms): 241 to 774 s each on 16 vCPUs (Intel Xeon).", "r²SCAN+rVV10 single point of a clean slab, with the search for lower states, in the DFT code (80 atoms): 945 s on 16 vCPUs (AMD EPYC).", "r²SCAN+rVV10 states of a free atom in the DFT code (1 atoms): 60 s on 8 vCPUs (AMD EPYC).", "r²SCAN+rVV10 points that settle a minimum, and its search for lower states, in the DFT code, 2 runs (81 atoms): 1,532 to 2,387 s each on 16 vCPUs (AMD EPYC, Intel Xeon).", "r²SCAN+rVV10 points that settle a saddle, and its search for lower states, in the DFT code (81 atoms): 2,743 s on 16 vCPUs (Intel Xeon).", "RPBE relaxation of a bulk metal in the DFT code (1 atoms): 9 s on 8 vCPUs (AMD EPYC).", "RPBE relaxation of a clean slab, 2 runs (80 atoms): 60 to 336 s each on 16 vCPUs (AMD EPYC).", "RPBE single point of a clean slab, with the search for lower states, in the DFT code (80 atoms): 445 s on 16 vCPUs (AMD EPYC).", "RPBE states of a free atom in the DFT code (1 atoms): 16 s on 8 vCPUs (AMD EPYC).", "RPBE points that settle a minimum, and its search for lower states, in the DFT code, 2 runs (81 atoms): 470 to 529 s each on 16 vCPUs (AMD EPYC).", "RPBE points that settle a saddle, and its search for lower states, in the DFT code (81 atoms): 1,588 s on 16 vCPUs (Intel Xeon)."]}